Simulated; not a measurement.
{"fragment": "Co(CH3C(O)CHC(CH2)O)", "formula": "CoC5H6O2", "face": "CoSi(100)", "about": "Part of a network of reactions for the thermal atomic layer deposition of CoSi on itself. The slab was cut from the crystal at rev-vdW-DF2's lattice (a = 4.419 Å), and is 7.5 Å thick, with its lowest 50% of atoms held and Co and Si outermost. In rev-vdW-DF2 it had the lowest surface energy, by only 1 to 3%, of 29 endings of 6 low-index faces that aren't polar, each in its smallest cell, at chemical potentials midway between those of the film's equilibria with its two neighbouring solids. In rev-vdW-DF2's tests of this slab with Cl, CO and an adatom, a finer k-mesh than the energies' moved an energy of adsorption by up to 0.008 eV (0.5%), a wider cell (where the site was the same) by 0.005 eV (0.3%), and more held layers by 0.01 eV (0.7%), where the percentages are of those energies' mean size. The clean slab has no moment in rev-vdW-DF2, but r²SCAN+rVV10 has a magnetic state that is 20 meV an atom lower, which isn't used.", "method": "Plane-wave PAW DFT. rev-vdW-DF2 made the structures and vibrations, from starts that learned potentials proposed, and r²SCAN+rVV10, optB88-vdW and RPBE are single points on those structures. optB88-vdW is close kin to rev-vdW-DF2, so their agreement shows little, and RPBE has no dispersion, so it binds large fragments too weakly. A star marks what is adsorbed. Each fragment is alone in its cell on a clean face, where a film that grows is crowded and rough. Energies are electronic, with no zero-point energy unless they say so. The slab is Co48Si48, with its lowest 48 atoms held, in a cell of 1.17 nm² by 25 Å, with a dipole correction. Its k-mesh is 2×2 shifted for structures and 3×3 for energies, which are extrapolated from a Gaussian smearing of 0.2 eV. Each energy had a search for lower electronic states. rev-vdW-DF2's also tested for a magnet, and the other methods have spin only where it found one. Free molecules and solids were relaxed in rev-vdW-DF2 too, in cells and meshes of their own, and each method has one cutoff for them and the slab. Atoms count as bonded within 1.22 times the sum of their covalent radii plus 0.1 Å, and hollows of different stacking aren't told apart. Wavenumbers are with the slab held still, so by the reduced mass the stretch of a bond to one of its atoms is too low, by up to about half where that atom is much the lighter.", "search": "The learned potential PET-MAD relaxed 112 starts, which were made by docking it at random sites. It then tried 96 changes to the lowest. Another learned potential relaxed 144 more starts. DFT relaxed 5 of the proposed structures.", "known_errors": ["Against 9 binding energies of H, O and small molecules on Ru, Rh and Ir, derived from measurements, the mean absolute error was 0.33 eV (29% of the mean size) in rev-vdW-DF2, 0.49 (43%) in r²SCAN+rVV10, 0.33 (29%) in optB88-vdW and 0.29 (25%) in RPBE. In rev-vdW-DF2, all of them were too strong. RPBE's error is mostly that of NH₃ and two alkanes, which it binds too weakly or not at all. In rev-vdW-DF2, 7 differences between them of over 0.2 eV (0.61 on average) were 25% off, and 100% had the right sign. So rev-vdW-DF2 missed our pass mark (0.2 eV and 25%, with differences under 50% off and 85% right in sign). Trends between faces are barely tested. No measured case had a halogen, a precursor or a large ligand, or was on Mo or a compound.", "In all 26 whole reactions that were checked against tabulated enthalpies (of metal halides, carbonyls and RuO₄), all four methods put the way from the gaseous precursor to the film too far uphill, by a mean 1.6 to 1.9 eV a molecule (47% to 57% of the mean size). Their spread doesn't show this error, and how it's shared among the steps is unknown.", "A random 75 early fragments were searched again, about three times as hard and from another seed. In rev-vdW-DF2 that found a state over 0.1 eV lower (3% of a mean formation energy) in 6 of them, by at most 0.8 eV. The larger ones among them had had about 50 to 65 starts on PET-MAD, where later ones have 112."], "first_starts_that_became_something_else_on_PET-MAD": {"CoH(CH3C(O)CC(CH2)O)*": 1}, "formation_energy_eV": {"reaction": "Co(solid) + 5 CH4(g) + 2 H2O(g) → Co(CH3C(O)CHC(CH2)O)* + 9 H2(g)", "rev-vdW-DF2": 4.64, "r²SCAN+rVV10": 5.31, "optB88-vdW": 4.44, "RPBE": 6.72, "range": "2.28 eV, 43% of their mean size (0.87 eV without RPBE)", "signs": "agree"}, "in_rev-vdW-DF2": {"bonded": "Co to 2 Co and 2 Si; C to 1 Si; C to 1 Co", "bonds_to_the_slab_Å": {"Co1–Si(s)": [2.18, 2.21], "Co1–Co(s)": [2.55, 2.62], "C2–Si(s)": [1.99], "C7–Co(s)": [2.13]}, "own_bonds_Å": {"C2–C5": 1.47, "Co1–O6": 1.94, "C5–O6": 1.28, "C5–C7": 1.46, "C7–C9": 1.45, "C9–C10": 1.5, "Co1–O14": 1.97, "C9–O14": 1.27}, "bader_charge_e": -0.98, "bader_charges_e": {"Co1": 0.17, "C2": -0.53, "C5": 0.76, "O6": -1.11, "C7": -0.17, "C9": 0.8, "C10": 0.01, "O14": -1.11}, "work_function_eV": {"clean": 4.79, "with_it": 4.42}, "d_band_centre_of_the_bonded_atoms_when_clean_eV": -1.15, "moment_of_the_cell_μB": 1.17, "largest_move_of_a_slab_atom_Å": 0.18, "poses_and_their_eV_above_it_on_the_structures_mesh": [["Co to 2 Co and 2 Si; C to 1 Si; C to 1 Co", 0.0], ["Co to 3 Co and 2 Si; C to 1 Si; O to 1 Co", 0.03], ["Co to 3 Co and 2 Si; C to 1 Co (×2); C to 1 Si; O to 1 Co", 0.19], ["Co to 3 Co and 2 Si; C to 1 Co; C to 1 Si; O to 1 Co", 0.23], ["Co to 3 Co and 2 Si; C to 1 Si; C to 1 Co", 0.28]], "structure_Å": "Co1 0.00 0.00 1.20; C2 -3.38 -1.50 2.10; H3 -3.98 -0.69 2.51; H4 -3.77 -2.50 2.35; C5 -1.94 -1.31 2.32; O6 -1.51 -0.11 2.41; C7 -1.05 -2.47 2.22; H8 -1.50 -3.42 2.51; C9 0.35 -2.31 2.57; C10 1.10 -3.44 3.21; H11 1.22 -3.21 4.28; H12 2.10 -3.53 2.77; H13 0.57 -4.40 3.12; O14 0.98 -1.22 2.40; Co(s) -1.65 0.08 -0.84; Si(s) 0.54 -0.87 -0.76; Si(s) -0.02 1.86 0.06; Co(s) 2.12 0.70 -0.03; Si(s) -3.22 -1.40 0.13; Co(s) -0.94 -2.45 0.09"}, "notes_on_the_results": {"doubts": ["It has a moment, but r²SCAN+rVV10 would make the whole slab a magnet. So that method ran without spin, and its energy includes rev-vdW-DF2's change with spin, of -0.02 eV."]}, "run_times": ["a search for a fragment's poses with the learned potential PET-MAD (110 atoms): 1,384 s on 16 vCPUs (AMD EPYC).", "relaxations with a learned potential, and not DFT (110 atoms): 32 s on one shared H100.", "rev-vdW-DF2 relaxation of a slab, 6 runs (96 to 110 atoms): 26 to 899 s each on 16 vCPUs (AMD EPYC).", "rev-vdW-DF2 single point on a slab, with a search for lower electronic states, 3 runs (96 to 110 atoms): 18 to 381 s each on 16 vCPUs (AMD EPYC).", "r²SCAN+rVV10 single point on a slab, with a search for lower electronic states, 2 runs (96 to 110 atoms): 173 to 283 s each on 16 vCPUs (AMD EPYC).", "optB88-vdW single point on a slab, with a search for lower electronic states (96 atoms): 42 s on 16 vCPUs (AMD EPYC).", "RPBE single point on a slab, with a search for lower electronic states (96 atoms): 36 s on 16 vCPUs (AMD EPYC).", "rev-vdW-DF2 single point on a slab, with a search for lower electronic states, 2 runs (110 atoms): 456 to 547 s each on 32 vCPUs (AMD EPYC, Intel Xeon).", "rev-vdW-DF2 force constants of an adsorbate by finite differences in the DFT code, 3 runs (110 atoms): 993 to 1,821 s each on 16 vCPUs (AMD EPYC).", "optB88-vdW single point on a slab, with a search for lower electronic states (110 atoms): 865 s on 32 vCPUs (AMD EPYC).", "RPBE single point on a slab, with a search for lower electronic states (110 atoms): 625 s on 32 vCPUs (AMD EPYC)."]}